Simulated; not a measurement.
{"formula": "TaNbTe4", "space_group": "P-6m2", "property": "magnetic ground state among collinear orders", "method": {"name": "r²SCAN+rVV10", "program": "dft", "known_error": "On metals with no moment on V to Ni or in an f shell in our tests, it told rightly whether a magnet has a net moment or is an antiferromagnet in 4 of 7, gave moments to 7 of 18 that have no magnetic order, and made weak magnets' moments several times too large. Its competing phases and elements may have used any of our builds. Put on one zero, their energies agreed within 0.13 meV per atom in nine of ten, but about one magnetic run in fifty ended in another state."}, "notes": ["The moments are spins alone, and a site's is that within a sphere whose radius is about 0.4 of its atom's shortest bond.", "The values with spin–orbit coupling rest on a further run, with no atom moved and the spins started along c. All the others leave it out.", "r²SCAN+rVV10 can give a metal moments that are too large, or that the real one lacks, and can choose the wrong order."], "caution": "Some of these results are doubtful; see the notes after them.", "structure": {"cell": {"a": 3.693, "c": 14.108}, "sites": [["Ta", "1a", 0, 0, 0], ["Nb", "1d", "1/3", "2/3", 0.5], ["Te", "2g", 0, 0, 0.3704], ["Te", "2h", "1/3", "2/3", 0.1287]], "relaxed_in": "r²SCAN+rVV10", "starting_structure": "a calculated one from the Open Quantum Materials Database"}, "values": {"magnetic_order": "ferromagnetic", "kind_of_order_is_decided_in_this_method": false, "net_moment_μB_per_formula_unit": 1.66, "magnetisation_T": 0.12, "site_moments_μB": {"Ta": 0.45, "Nb": 0.62}, "spin_polarisation_at_fermi_level_percent": -20, "with_spin_orbit": {"sizes_of_spin_moments_μB": {"Ta": 0.42, "Nb": 0.57}, "net_spin_moment_μB_per_formula_unit": 1.53}, "without_it_on_the_same_k_points": {"sizes_of_spin_moments_μB": {"Ta": 0.43, "Nb": 0.59}, "net_spin_moment_μB_per_formula_unit": 1.58}, "list_of_orders": [{"order": "parallel spins", "energy_meV_per_magnetic_atom": 0}, {"order": "spins opposed in none of the Ta–Ta pairs at 3.69 Å and half of the Nb–Ta pairs at 7.37 Å", "energy_meV_per_magnetic_atom": 0.7}, {"order": "Nb opposed to Ta (spins opposed in none of the Ta–Ta pairs at 3.69 Å and all of the Nb–Ta pairs at 7.37 Å)", "energy_meV_per_magnetic_atom": 2.2}]}, "ground_state": {"method": "r²SCAN+rVV10", "program": "dft", "energy_above_hull_meV_per_atom": 16}, "notes_on_the_results": {"notes": ["By their coarse meshes of k-points, the list's energies can be several meV off.", "The polarisation is averaged over about 0.1 eV, and is negative since it favours the minority spin.", "Another structure of this formula, one from the Materials Project in space group P1, lies 8 meV per atom below the crystal.", "The magnetic order is undecided, since the lowest states are too close to rank with confidence. One of them has opposed spins and no net moment, and the values are for another.", "This is the lowest state found from 11 collinear starts. The list's distances and energies, per Ta or Nb atom, are from rougher runs with fewer k-points, on the structure relaxed from parallel spins. With the two compared states relaxed and with the full k-points, the best other state lies 0.2 meV per Ta or Nb atom higher. The list leaves out further states, from +13.8 up."]}}